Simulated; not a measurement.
{"material": "amorphous Al₀.₇Zn₀.₃O₁.₃₅ on 4H-SiC", "family": "amorphous insulators on GaN and silicon carbide", "design": {"channel": "4H-SiC", "host": "Al", "guest": "Zn", "share": 0.3, "nitrogen": 0}, "what": "one periodic stack of amorphous Al₀.₇Zn₀.₃O₁.₃₅ and 4H-SiC(0001), with two interfaces", "formula": "Al36Zn15C120H24O81Si120", "method": "Quenched from the melt with the learned potential PET-MAD, and partly relaxed in r²SCAN with the channel's inner planes held. The barriers use this stack's line-up, HSE06 edges for the channel, and dielectric-dependent PBE0 edges for the vibrating glass. The channel is two mirrored halves, whose backs are capped with hydrogen and face each other across a gap.", "check_against_measurements": {"summary": "Barriers for holes were compared with 18 photoemission values from three groups, mostly of simple oxides on GaN. A change of insulator within one group's values was 0.63 eV off, against 1.03 eV for predicting no change, but among the metal oxides alone it was hardly better than predicting no change. Barriers for electrons failed the same check (1.6 eV off, no better than no change), and oxynitrides, the interface's own dipole and the other properties are unchecked.", "properties": {"barrier for holes": {"bar": "missed, with an error in a change of 0.63 eV, where 0.5 was allowed and predicting no change gives 1.03", "least_change_taken_as_resolved": "0.65 eV"}}, "failed": {"barrier for electrons": "an error in a change of 1.63 eV, against a bar of 0.50 and 1.60 for predicting no change"}}, "known_limit": "Against 12 measured cases on GaN and SiC, ten of this method's conduction edges were within about 0.8 eV, as often high as low. MgO's was about 3 eV too low, and that of an oxide of Al and Ti 1.5 eV too high. So a change in the barrier for electrons between insulators was no better than predicting none.", "caveats": ["By our own rule, a cell is partly crystallised if its cations' strongest Bragg peak is over half a perfect crystal's. Glassy ones have 0.15 to 0.4 of it, and some lie between.", "The hybrid's gaps of these glasses can miss those of real films by about 2 eV either way. Silica's is 9.9 eV against a measured 8.9 (Afanas'ev and Stesmans, 2000), and MgO's barriers on GaN are 2.3 eV for holes and 0.1 for electrons, against a measured 1.2 and 2.8 (Supardan and colleagues, 2019)."], "against_photoemission": "This very pair wasn't compared. In the check's Al₂O₃ on 4H-SiC, the insulator's conduction edge over the channel's valence edge is 0.82 eV below one group's measured value, and the barrier for holes is 0.71 eV above one group's measured value. This design may miss by another amount.", "quench_ps": 14.1, "partly_crystallised": false, "strongest_bragg_peak_of_the_cations": 0.193, "barriers_ev": {"electrons": 0.533, "holes": 2.38}, "r2scan_gap_at_one_k_point_ev": 2.494, "largest_force_left_ev_angstrom": 0.386, "structure_from_learned_potential": {"lattice_angstrom": [[9.228, 5.328, 0.0], [-9.228, 5.328, 0.0], [0.0, 0.0, 46.481]], "sites_fractional": [["Si", 0.9978, 0.4983, 0.5888], ["Si", 0.1702, 0.8364, 0.5892], ["Si", 0.0052, 0.9992, 0.5906], ["Si", 0.1717, 0.3381, 0.5902], ["Si", 0.3328, 0.663, 0.5891], ["Si", 0.3368, 0.1674, 0.5898], ["Si", 0.5031, 0.5044, 0.5903], ["Si", 0.6694, 0.8391, 0.5904], ["Si", 0.5005, 0.9985, 0.5893], ["Si", 0.6661, 0.3321, 0.5891], ["Si", 0.8402, 0.6659, 0.5906], ["Si", 0.8344, 0.1674, 0.5892], ["C", 0.1662, 0.6667, 0.5764], ["C", 0.3363, 0.0008, 0.5758], ["C", 0.1694, 0.1678, 0.5774], ["C", 0.3367, 0.5014, 0.5753], ["C", 0.5004, 0.8327, 0.5766], ["C", 0.5014, 0.3352, 0.5766], ["C", 0.6733, 0.6717, 0.5777], ["C", 0.8384, 0.0022, 0.5768], ["C", 0.6663, 0.165, 0.5757], ["C", 0.8322, 0.4986, 0.5759], ["C", 0.0029, 0.8333, 0.576], ["C", 0.0011, 0.3335, 0.5762], ["Si", 0.1663, 0.6666, 0.5355], ["Si", 0.3339, 0.0001, 0.5352], ["Si", 0.167, 0.1669, 0.536], ["Si", 0.334, 0.5001, 0.5353], ["Si", 0.5001, 0.8331, 0.5355], ["Si", 0.4999, 0.3336, 0.5357], ["Si", 0.6681, 0.6679, 0.5362], ["Si", 0.8345, 0.0003, 0.5357], ["Si", 0.6663, 0.1662, 0.5352], ["Si", 0.8328, 0.4999, 0.5353], ["Si", 0.0002, 0.8332, 0.5355], ["Si", 0.0001, 0.3333, 0.5355], ["C", 0.1667, 0.5, 0.522], ["C", 0.3333, 0.8333, 0.522], ["C", 0.1667, 1.0, 0.522], ["C", 0.3333, 0.3333, 0.522], ["C", 0.5, 0.6667, 0.522], ["C", 0.5, 0.1667, 0.522], ["C", 0.6667, 0.5, 0.522], ["C", 0.8333, 0.8333, 0.522], ["C", 0.6667, 1.0, 0.522], ["C", 0.8333, 0.3333, 0.522], ["C", 0.0, 0.6667, 0.522], ["C", 0.0, 0.1667, 0.522], ["Si", 0.1667, 0.5, 0.4812], ["Si", 0.3333, 0.8333, 0.4812], ["Si", 0.1667, 1.0, 0.4812], ["Si", 0.3333, 0.3333, 0.4812], ["Si", 0.5, 0.6667, 0.4812], ["Si", 0.5, 0.1667, 0.4812], ["Si", 0.6667, 0.5, 0.4812], ["Si", 0.8333, 0.8333, 0.4812], ["Si", 0.6667, 1.0, 0.4812], ["Si", 0.8333, 0.3333, 0.4812], ["Si", 0.0, 0.6667, 0.4812], ["Si", 0.0, 0.1667, 0.4812], ["C", 0.1667, 0.6667, 0.4677], ["C", 0.3333, 0.0, 0.4677], ["C", 0.1667, 0.1667, 0.4677], ["C", 0.3333, 0.5, 0.4677], ["C", 0.5, 0.8333, 0.4677], ["C", 0.5, 0.3333, 0.4677], ["C", 0.6667, 0.6667, 0.4677], ["C", 0.8333, 0.0, 0.4677], ["C", 0.6667, 0.1667, 0.4677], ["C", 0.8333, 0.5, 0.4677], ["C", 0.0, 0.8333, 0.4677], ["C", 0.0, 0.3333, 0.4677], ["Si", 0.1667, 0.6667, 0.4271], ["Si", 0.3333, 0.0, 0.4271], ["Si", 0.1667, 0.1667, 0.4271], ["Si", 0.3333, 0.5, 0.4271], ["Si", 0.5, 0.8333, 0.4271], ["Si", 0.5, 0.3333, 0.4271], ["Si", 0.6667, 0.6667, 0.4271], ["Si", 0.8333, 0.0, 0.4271], ["Si", 0.6667, 0.1667, 0.4271], ["Si", 0.8333, 0.5, 0.4271], ["Si", 0.0, 0.8333, 0.4271], ["Si", 0.0, 0.3333, 0.4271], ["C", 1.0, 0.5, 0.4136], ["C", 0.1667, 0.8333, 0.4136], ["C", 0.0, 0.0, 0.4136], ["C", 0.1667, 0.3333, 0.4136], ["C", 0.3333, 0.6667, 0.4136], ["C", 0.3333, 0.1667, 0.4136], ["C", 0.5, 0.5, 0.4136], ["C", 0.6667, 0.8333, 0.4136], ["C", 0.5, 1.0, 0.4136], ["C", 0.6667, 0.3333, 0.4136], ["C", 0.8333, 0.6667, 0.4136], ["C", 0.8333, 0.1667, 0.4136], ["Si", 1.0, 0.5, 0.3729], ["Si", 0.1667, 0.8333, 0.3729], ["Si", 0.0, 0.0, 0.3729], ["Si", 0.1667, 0.3333, 0.3729], ["Si", 0.3333, 0.6667, 0.3729], ["Si", 0.3333, 0.1667, 0.3729], ["Si", 0.5, 0.5, 0.3729], ["Si", 0.6667, 0.8333, 0.3729], ["Si", 0.5, 1.0, 0.3729], ["Si", 0.6667, 0.3333, 0.3729], ["Si", 0.8333, 0.6667, 0.3729], ["Si", 0.8333, 0.1667, 0.3729], ["C", 0.1667, 0.6667, 0.3593], ["C", 0.3333, 0.0, 0.3593], ["C", 0.1667, 0.1667, 0.3593], ["C", 0.3333, 0.5, 0.3593], ["C", 0.5, 0.8333, 0.3593], ["C", 0.5, 0.3333, 0.3593], ["C", 0.6667, 0.6667, 0.3593], ["C", 0.8333, 0.0, 0.3593], ["C", 0.6667, 0.1667, 0.3593], ["C", 0.8333, 0.5, 0.3593], ["C", 0.0, 0.8333, 0.3593], ["C", 0.0, 0.3333, 0.3593], ["H", 0.1667, 0.6667, 0.3363], ["H", 0.3333, 0.0, 0.3363], ["H", 0.1667, 0.1667, 0.3363], ["H", 0.3333, 0.5, 0.3363], ["H", 0.5, 0.8333, 0.3363], ["H", 0.5, 0.3333, 0.3363], ["H", 0.6667, 0.6667, 0.3363], ["H", 0.8333, 0.0, 0.3363], ["H", 0.6667, 0.1667, 0.3363], ["H", 0.8333, 0.5, 0.3363], ["H", 0.0, 0.8333, 0.3363], ["H", 0.0, 0.3333, 0.3363], ["Si", 0.0023, 0.5077, 0.0001], ["Si", 0.1689, 0.8358, 0.9997], ["Si", 0.0028, 0.0046, 0.9996], ["Si", 0.165, 0.3412, 0.0006], ["Si", 0.3359, 0.674, 0.9997], ["Si", 0.3338, 0.1783, 0.9977], ["Si", 0.5, 0.5063, 0.0003], ["Si", 0.6669, 0.8354, 0.9992], ["Si", 0.5058, 0.0066, 0.9985], ["Si", 0.665, 0.3358, 0.0011], ["Si", 0.8337, 0.6711, 0.001], ["Si", 0.8355, 0.1707, 0.0003], ["C", 0.1694, 0.6709, 0.0142], ["C", 0.3368, 0.0085, 0.0106], ["C", 0.1675, 0.1728, 0.0129], ["C", 0.3335, 0.5055, 0.0134], ["C", 0.5022, 0.8393, 0.0129], ["C", 0.4987, 0.3382, 0.0133], ["C", 0.6671, 0.6703, 0.0136], ["C", 0.8348, 0.0021, 0.0128], ["C", 0.6678, 0.1696, 0.0142], ["C", 0.8337, 0.5038, 0.0135], ["C", 0.002, 0.8378, 0.0135], ["C", 0.9997, 0.3392, 0.0137], ["Si", 0.1672, 0.6672, 0.0543], ["Si", 0.3343, 0.002, 0.0531], ["Si", 0.1671, 0.1676, 0.0539], ["Si", 0.3332, 0.501, 0.0541], ["Si", 0.5004, 0.8347, 0.0538], ["Si", 0.4991, 0.3336, 0.0541], ["Si", 0.6667, 0.6673, 0.0543], ["Si", 0.8334, 0.0, 0.0538], ["Si", 0.6666, 0.1666, 0.0543], ["Si", 0.8336, 0.5006, 0.0542], ["Si", 0.0003, 0.8342, 0.0541], ["Si", 0.9999, 0.3346, 0.0542], ["C", 0.1667, 0.5, 0.0676], ["C", 0.3333, 0.8333, 0.0676], ["C", 0.1667, 1.0, 0.0676], ["C", 0.3333, 0.3333, 0.0676], ["C", 0.5, 0.6667, 0.0676], ["C", 0.5, 0.1667, 0.0676], ["C", 0.6667, 0.5, 0.0676], ["C", 0.8333, 0.8333, 0.0676], ["C", 0.6667, 1.0, 0.0676], ["C", 0.8333, 0.3333, 0.0676], ["C", 0.0, 0.6667, 0.0676], ["C", 0.0, 0.1667, 0.0676], ["Si", 0.1667, 0.5, 0.1083], ["Si", 0.3333, 0.8333, 0.1083], ["Si", 0.1667, 1.0, 0.1083], ["Si", 0.3333, 0.3333, 0.1083], ["Si", 0.5, 0.6667, 0.1083], ["Si", 0.5, 0.1667, 0.1083], ["Si", 0.6667, 0.5, 0.1083], ["Si", 0.8333, 0.8333, 0.1083], ["Si", 0.6667, 1.0, 0.1083], ["Si", 0.8333, 0.3333, 0.1083], ["Si", 0.0, 0.6667, 0.1083], ["Si", 0.0, 0.1667, 0.1083], ["C", 0.1667, 0.6667, 0.1219], ["C", 0.3333, 0.0, 0.1219], ["C", 0.1667, 0.1667, 0.1219], ["C", 0.3333, 0.5, 0.1219], ["C", 0.5, 0.8333, 0.1219], ["C", 0.5, 0.3333, 0.1219], ["C", 0.6667, 0.6667, 0.1219], ["C", 0.8333, 0.0, 0.1219], ["C", 0.6667, 0.1667, 0.1219], ["C", 0.8333, 0.5, 0.1219], ["C", 0.0, 0.8333, 0.1219], ["C", 0.0, 0.3333, 0.1219], ["Si", 0.1667, 0.6667, 0.1625], ["Si", 0.3333, 0.0, 0.1625], ["Si", 0.1667, 0.1667, 0.1625], ["Si", 0.3333, 0.5, 0.1625], ["Si", 0.5, 0.8333, 0.1625], ["Si", 0.5, 0.3333, 0.1625], ["Si", 0.6667, 0.6667, 0.1625], ["Si", 0.8333, 0.0, 0.1625], ["Si", 0.6667, 0.1667, 0.1625], ["Si", 0.8333, 0.5, 0.1625], ["Si", 0.0, 0.8333, 0.1625], ["Si", 0.0, 0.3333, 0.1625], ["C", 1.0, 0.5, 0.1759], ["C", 0.1667, 0.8333, 0.1759], ["C", 0.0, 0.0, 0.1759], ["C", 0.1667, 0.3333, 0.1759], ["C", 0.3333, 0.6667, 0.1759], ["C", 0.3333, 0.1667, 0.1759], ["C", 0.5, 0.5, 0.1759], ["C", 0.6667, 0.8333, 0.1759], ["C", 0.5, 1.0, 0.1759], ["C", 0.6667, 0.3333, 0.1759], ["C", 0.8333, 0.6667, 0.1759], ["C", 0.8333, 0.1667, 0.1759], ["Si", 1.0, 0.5, 0.2167], ["Si", 0.1667, 0.8333, 0.2167], ["Si", 0.0, 0.0, 0.2167], ["Si", 0.1667, 0.3333, 0.2167], ["Si", 0.3333, 0.6667, 0.2167], ["Si", 0.3333, 0.1667, 0.2167], ["Si", 0.5, 0.5, 0.2167], ["Si", 0.6667, 0.8333, 0.2167], ["Si", 0.5, 1.0, 0.2167], ["Si", 0.6667, 0.3333, 0.2167], ["Si", 0.8333, 0.6667, 0.2167], ["Si", 0.8333, 0.1667, 0.2167], ["C", 0.1667, 0.6667, 0.2302], ["C", 0.3333, 0.0, 0.2302], ["C", 0.1667, 0.1667, 0.2302], ["C", 0.3333, 0.5, 0.2302], ["C", 0.5, 0.8333, 0.2302], ["C", 0.5, 0.3333, 0.2302], ["C", 0.6667, 0.6667, 0.2302], ["C", 0.8333, 0.0, 0.2302], ["C", 0.6667, 0.1667, 0.2302], ["C", 0.8333, 0.5, 0.2302], ["C", 0.0, 0.8333, 0.2302], ["C", 0.0, 0.3333, 0.2302], ["H", 0.1667, 0.6667, 0.2533], ["H", 0.3333, 0.0, 0.2533], ["H", 0.1667, 0.1667, 0.2533], ["H", 0.3333, 0.5, 0.2533], ["H", 0.5, 0.8333, 0.2533], ["H", 0.5, 0.3333, 0.2533], ["H", 0.6667, 0.6667, 0.2533], ["H", 0.8333, 0.0, 0.2533], ["H", 0.6667, 0.1667, 0.2533], ["H", 0.8333, 0.5, 0.2533], ["H", 0.0, 0.8333, 0.2533], ["H", 0.0, 0.3333, 0.2533], ["O", 0.3199, 0.0184, 0.8258], ["O", 0.156, 0.3454, 0.965], ["O", 0.678, 0.7701, 0.8532], ["O", 0.2403, 0.5728, 0.9034], ["O", 0.3405, 0.528, 0.6731], ["O", 0.0119, 0.3359, 0.6643], ["O", 0.3427, 0.8268, 0.785], ["Al", 0.0908, 0.4523, 0.7656], ["Al", 0.7604, 0.4351, 0.9075], ["O", 0.5692, 0.2094, 0.7211], ["Al", 0.9388, 0.9425, 0.9284], ["O", 0.7576, 0.2691, 0.9173], ["Al", 0.4503, 0.3745, 0.9385], ["O", 0.7338, 0.5407, 0.7207], ["O", 0.4766, 0.5971, 0.7252], ["O", 0.8185, 0.1677, 0.6247], ["Al", 0.4432, 0.0091, 0.7943], ["O", 0.7414, 0.4142, 0.7797], ["O", 0.5454, 0.3391, 0.8197], ["Zn", 0.2907, 0.4215, 0.8014], ["Al", 0.1385, 0.8701, 0.8392], ["Al", 0.6531, 0.6345, 0.7347], ["Al", 0.8363, 0.3259, 0.6469], ["Al", 0.3647, 0.4221, 0.7394], ["O", 0.6775, 0.867, 0.6255], ["Zn", 0.4905, 0.0205, 0.7028], ["O", 0.0474, 0.3215, 0.8738], ["Zn", 0.6789, 0.6642, 0.9399], ["O", 0.9377, 0.1462, 0.82], ["O", 0.7727, 0.8304, 0.7249], ["O", 0.6637, 0.3163, 0.6246], ["O", 0.1546, 0.1346, 0.6732], ["O", 0.6251, 0.0961, 0.7926], ["O", 0.1774, 0.8481, 0.6251], ["Al", 0.0356, 0.0789, 0.8053], ["Zn", 0.5062, 0.8324, 0.9417], ["Al", 0.6868, 0.888, 0.8833], ["Zn", 0.3184, 0.8086, 0.6468], ["Al", 0.0366, 0.7443, 0.8929], ["O", 0.7828, 0.0718, 0.8733], ["O", 0.2916, 0.3364, 0.9175], ["O", 0.3602, 0.0669, 0.6727], ["Zn", 0.9609, 0.1654, 0.7498], ["O", 0.395, 0.1285, 0.7759], ["O", 0.2235, 0.2173, 0.8083], ["Al", 0.5078, 0.1667, 0.6447], ["Al", 0.7099, 0.8551, 0.6915], ["O", 0.7667, 0.8402, 0.9124], ["Al", 0.8974, 0.2196, 0.8484], ["O", 0.6501, 0.3171, 0.9664], ["O", 0.5072, 0.8318, 0.8983], ["O", 0.51, 0.5165, 0.6245], ["O", 0.3758, 0.4828, 0.8631], ["Al", 0.2332, 0.4136, 0.887], ["Zn", 0.3815, 0.6913, 0.6997], ["Al", 0.0075, 0.1723, 0.6782], ["O", 0.9741, 0.0181, 0.7691], ["O", 0.0198, 0.0223, 0.9641], ["O", 0.5, 0.511, 0.965], ["O", 0.3415, 0.681, 0.9644], ["Zn", 0.1465, 0.7955, 0.7754], ["O", 0.5322, 0.0175, 0.9623], ["O", 0.2072, 0.8001, 0.8759], ["O", 0.1534, 0.6346, 0.6663], ["Al", 0.8918, 0.8437, 0.7545], ["O", 0.0021, 0.9102, 0.8193], ["Al", 0.4767, 0.2496, 0.747], ["O", 0.501, 0.998, 0.6265], ["O", 0.8602, 0.4687, 0.6728], ["O", 0.3204, 0.6547, 0.6241], ["Al", 0.7231, 0.4185, 0.8371], ["O", 0.1809, 0.3588, 0.6244], ["Al", 0.6811, 0.0147, 0.6493], ["O", 0.5686, 0.8928, 0.6816], ["Al", 0.3738, 0.195, 0.8114], ["Al", 0.5035, 0.5305, 0.6612], ["Al", 0.8386, 0.765, 0.8387], ["O", 0.3268, 0.8295, 0.7125], ["O", 0.1171, 0.7292, 0.8166], ["O", 0.326, 0.211, 0.9614], ["O", 0.8296, 0.1743, 0.9655], ["O", 0.6589, 0.8202, 0.9641], ["O", 0.0162, 0.124, 0.9177], ["Al", 0.1574, 0.2064, 0.9436], ["Al", 0.1578, 0.9868, 0.6497], ["O", 0.3439, 0.1509, 0.625], ["Zn", 0.8204, 0.8114, 0.6436], ["O", 0.9434, 0.5859, 0.9147], ["O", 0.0104, 0.529, 0.9647], ["O", 0.8163, 0.3173, 0.8298], ["O", 0.6644, 0.6931, 0.6728], ["Al", 0.7721, 0.269, 0.7923], ["O", 0.495, 0.5658, 0.8076], ["O", 0.7473, 0.451, 0.8721], ["O", 0.6207, 0.4644, 0.922], ["O", 0.3396, 0.2586, 0.7233], ["O", 0.8635, 0.6672, 0.6262], ["O", 0.5036, 0.4197, 0.7617], ["O", 0.028, 0.8446, 0.9222], ["O", 0.0263, 0.7945, 0.746], ["O", 0.8406, 0.6754, 0.9652], ["Al", 0.688, 0.1904, 0.9506], ["O", 0.0449, 0.8156, 0.6721], ["O", 0.8379, 0.009, 0.6709], ["O", 0.0481, 0.5406, 0.7374], ["O", 0.6661, 0.1714, 0.6655], ["O", 0.2095, 0.3897, 0.7563], ["O", 0.9887, 0.2289, 0.7125], ["O", 0.7643, 0.5951, 0.8224], ["Al", 0.3351, 0.2133, 0.6868], ["Zn", 0.1318, 0.7881, 0.7079], ["Al", 0.3305, 0.7339, 0.8813], ["Al", 0.9892, 0.6391, 0.6525], ["Al", 0.2633, 0.6964, 0.8136], ["Zn", 0.8627, 0.5326, 0.7487], ["O", 0.1585, 0.8184, 0.9654], ["Al", 0.492, 0.6289, 0.8423], ["Zn", 0.9975, 0.42, 0.7023], ["O", 0.1811, 0.5252, 0.7986], ["Zn", 0.673, 0.3838, 0.6943], ["Zn", 0.1758, 0.53, 0.9433], ["O", 0.013, 0.9825, 0.6261], ["O", 0.4958, 0.3629, 0.6728], ["O", 0.9805, 0.491, 0.6244], ["O", 0.7402, 0.6836, 0.7695], ["Al", 0.1911, 0.4948, 0.6486], ["Al", 0.6309, 0.514, 0.7932], ["O", 0.9207, 0.2978, 0.7708], ["Al", 0.9987, 0.6903, 0.9479], ["O", 0.9746, 0.7923, 0.8634], ["O", 0.3781, 0.7188, 0.8437], ["Zn", 0.8995, 0.2097, 0.9049]]}, "structure_after_r2scan": {"lattice_angstrom": [[9.228, 5.328, 0.0], [-9.228, 5.328, 0.0], [0.0, 0.0, 46.481]], "sites_fractional": [["Si", 0.995, 0.4953, 0.5888], ["Si", 0.1672, 0.8331, 0.5887], ["Si", 0.001, 0.9957, 0.5903], ["Si", 0.1688, 0.3348, 0.5902], ["Si", 0.3296, 0.6593, 0.5892], ["Si", 0.3333, 0.1636, 0.59], ["Si", 0.5, 0.4999, 0.5905], ["Si", 0.6655, 0.8354, 0.5904], ["Si", 0.4983, 0.9962, 0.5894], ["Si", 0.6637, 0.329, 0.5892], ["Si", 0.8366, 0.6625, 0.5903], ["Si", 0.8317, 0.164, 0.5893], ["C", 0.1637, 0.6636, 0.5764], ["C", 0.3341, 0.9982, 0.5757], ["C", 0.1665, 0.1648, 0.5773], ["C", 0.3345, 0.4982, 0.5754], ["C", 0.4971, 0.8297, 0.5767], ["C", 0.4987, 0.3316, 0.5767], ["C", 0.6697, 0.6683, 0.5778], ["C", 0.8348, 0.9989, 0.5768], ["C", 0.6645, 0.1626, 0.5758], ["C", 0.8299, 0.4957, 0.5758], ["C", 0.9999, 0.8303, 0.5758], ["C", 0.9987, 0.3308, 0.5763], ["Si", 0.1658, 0.666, 0.5355], ["Si", 0.3338, 0.9998, 0.5353], ["Si", 0.1667, 0.1665, 0.536], ["Si", 0.3337, 0.4997, 0.5354], ["Si", 0.4995, 0.8326, 0.5356], ["Si", 0.4995, 0.333, 0.5358], ["Si", 0.6676, 0.6674, 0.5362], ["Si", 0.834, 0.9999, 0.5358], ["Si", 0.6659, 0.1657, 0.5353], ["Si", 0.8324, 0.4993, 0.5353], ["Si", 0.9997, 0.8327, 0.5354], ["Si", 0.9997, 0.3328, 0.5356], ["C", 0.1667, 0.5, 0.522], ["C", 0.3333, 0.8333, 0.522], ["C", 0.1667, 1.0, 0.522], ["C", 0.3333, 0.3333, 0.522], ["C", 0.5, 0.6667, 0.522], ["C", 0.5, 0.1667, 0.522], ["C", 0.6667, 0.5, 0.522], ["C", 0.8333, 0.8333, 0.522], ["C", 0.6667, 1.0, 0.522], ["C", 0.8333, 0.3333, 0.522], ["C", 0.0, 0.6667, 0.522], ["C", 0.0, 0.1667, 0.522], ["Si", 0.1667, 0.5, 0.4812], ["Si", 0.3333, 0.8333, 0.4812], ["Si", 0.1667, 1.0, 0.4812], ["Si", 0.3333, 0.3333, 0.4812], ["Si", 0.5, 0.6667, 0.4812], ["Si", 0.5, 0.1667, 0.4812], ["Si", 0.6667, 0.5, 0.4812], ["Si", 0.8333, 0.8333, 0.4812], ["Si", 0.6667, 1.0, 0.4812], ["Si", 0.8333, 0.3333, 0.4812], ["Si", 0.0, 0.6667, 0.4812], ["Si", 0.0, 0.1667, 0.4812], ["C", 0.1667, 0.6667, 0.4677], ["C", 0.3333, 0.0, 0.4677], ["C", 0.1667, 0.1667, 0.4677], ["C", 0.3333, 0.5, 0.4677], ["C", 0.5, 0.8333, 0.4677], ["C", 0.5, 0.3333, 0.4677], ["C", 0.6667, 0.6667, 0.4677], ["C", 0.8333, 0.0, 0.4677], ["C", 0.6667, 0.1667, 0.4677], ["C", 0.8333, 0.5, 0.4677], ["C", 0.0, 0.8333, 0.4677], ["C", 0.0, 0.3333, 0.4677], ["Si", 0.1667, 0.6667, 0.4271], ["Si", 0.3333, 0.0, 0.4271], ["Si", 0.1667, 0.1667, 0.4271], ["Si", 0.3333, 0.5, 0.4271], ["Si", 0.5, 0.8333, 0.4271], ["Si", 0.5, 0.3333, 0.4271], ["Si", 0.6667, 0.6667, 0.4271], ["Si", 0.8333, 0.0, 0.4271], ["Si", 0.6667, 0.1667, 0.4271], ["Si", 0.8333, 0.5, 0.4271], ["Si", 0.0, 0.8333, 0.4271], ["Si", 0.0, 0.3333, 0.4271], ["C", 1.0, 0.5, 0.4136], ["C", 0.1667, 0.8333, 0.4136], ["C", 0.0, 0.0, 0.4136], ["C", 0.1667, 0.3333, 0.4136], ["C", 0.3333, 0.6667, 0.4136], ["C", 0.3333, 0.1667, 0.4136], ["C", 0.5, 0.5, 0.4136], ["C", 0.6667, 0.8333, 0.4136], ["C", 0.5, 1.0, 0.4136], ["C", 0.6667, 0.3333, 0.4136], ["C", 0.8333, 0.6667, 0.4136], ["C", 0.8333, 0.1667, 0.4136], ["Si", 1.0, 0.5, 0.3729], ["Si", 0.1667, 0.8333, 0.3729], ["Si", 0.0, 0.0, 0.3729], ["Si", 0.1667, 0.3333, 0.3729], ["Si", 0.3333, 0.6667, 0.3729], ["Si", 0.3333, 0.1667, 0.3729], ["Si", 0.5, 0.5, 0.3729], ["Si", 0.6667, 0.8333, 0.3729], ["Si", 0.5, 1.0, 0.3729], ["Si", 0.6667, 0.3333, 0.3729], ["Si", 0.8333, 0.6667, 0.3729], ["Si", 0.8333, 0.1667, 0.3729], ["C", 0.1667, 0.6667, 0.3593], ["C", 0.3333, 0.0, 0.3593], ["C", 0.1667, 0.1667, 0.3593], ["C", 0.3333, 0.5, 0.3593], ["C", 0.5, 0.8333, 0.3593], ["C", 0.5, 0.3333, 0.3593], ["C", 0.6667, 0.6667, 0.3593], ["C", 0.8333, 0.0, 0.3593], ["C", 0.6667, 0.1667, 0.3593], ["C", 0.8333, 0.5, 0.3593], ["C", 0.0, 0.8333, 0.3593], ["C", 0.0, 0.3333, 0.3593], ["H", 0.1667, 0.6667, 0.3363], ["H", 0.3333, 0.0, 0.3363], ["H", 0.1667, 0.1667, 0.3363], ["H", 0.3333, 0.5, 0.3363], ["H", 0.5, 0.8333, 0.3363], ["H", 0.5, 0.3333, 0.3363], ["H", 0.6667, 0.6667, 0.3363], ["H", 0.8333, 0.0, 0.3363], ["H", 0.6667, 0.1667, 0.3363], ["H", 0.8333, 0.5, 0.3363], ["H", 0.0, 0.8333, 0.3363], ["H", 0.0, 0.3333, 0.3363], ["Si", 0.0011, 0.5044, 0.0002], ["Si", 0.1661, 0.8318, 0.9996], ["Si", 0.0014, 0.0009, 0.0], ["Si", 0.1637, 0.3368, 0.0007], ["Si", 0.3338, 0.6704, 0.9999], ["Si", 0.3326, 0.1739, 0.9982], ["Si", 0.4984, 0.5025, 0.0002], ["Si", 0.6657, 0.8326, 0.9993], ["Si", 0.5035, 0.0029, 0.9988], ["Si", 0.6639, 0.3333, 0.001], ["Si", 0.8323, 0.6681, 0.0011], ["Si", 0.8344, 0.1682, 0.0002], ["C", 0.1681, 0.6682, 0.0143], ["C", 0.3346, 0.0046, 0.0107], ["C", 0.1663, 0.1694, 0.0131], ["C", 0.3323, 0.5023, 0.0133], ["C", 0.5007, 0.8362, 0.0129], ["C", 0.4979, 0.3355, 0.0133], ["C", 0.6656, 0.6674, 0.0135], ["C", 0.8338, 1.0, 0.0127], ["C", 0.6667, 0.1673, 0.0141], ["C", 0.8324, 0.501, 0.0134], ["C", 0.0004, 0.8349, 0.0137], ["C", 0.9989, 0.3363, 0.0136], ["Si", 0.167, 0.6667, 0.0543], ["Si", 0.3338, 0.0012, 0.0531], ["Si", 0.1668, 0.1671, 0.054], ["Si", 0.3329, 0.5004, 0.054], ["Si", 0.5001, 0.8341, 0.0538], ["Si", 0.4991, 0.3333, 0.054], ["Si", 0.6664, 0.6667, 0.0542], ["Si", 0.8332, 0.9996, 0.0538], ["Si", 0.6664, 0.1662, 0.0542], ["Si", 0.8333, 0.5, 0.0542], ["Si", 1.0, 0.8336, 0.0541], ["Si", 0.9997, 0.3341, 0.0542], ["C", 0.1667, 0.5, 0.0676], ["C", 0.3333, 0.8333, 0.0676], ["C", 0.1667, 1.0, 0.0676], ["C", 0.3333, 0.3333, 0.0676], ["C", 0.5, 0.6667, 0.0676], ["C", 0.5, 0.1667, 0.0676], ["C", 0.6667, 0.5, 0.0676], ["C", 0.8333, 0.8333, 0.0676], ["C", 0.6667, 1.0, 0.0676], ["C", 0.8333, 0.3333, 0.0676], ["C", 0.0, 0.6667, 0.0676], ["C", 0.0, 0.1667, 0.0676], ["Si", 0.1667, 0.5, 0.1083], ["Si", 0.3333, 0.8333, 0.1083], ["Si", 0.1667, 1.0, 0.1083], ["Si", 0.3333, 0.3333, 0.1083], ["Si", 0.5, 0.6667, 0.1083], ["Si", 0.5, 0.1667, 0.1083], ["Si", 0.6667, 0.5, 0.1083], ["Si", 0.8333, 0.8333, 0.1083], ["Si", 0.6667, 1.0, 0.1083], ["Si", 0.8333, 0.3333, 0.1083], ["Si", 0.0, 0.6667, 0.1083], ["Si", 0.0, 0.1667, 0.1083], ["C", 0.1667, 0.6667, 0.1219], ["C", 0.3333, 0.0, 0.1219], ["C", 0.1667, 0.1667, 0.1219], ["C", 0.3333, 0.5, 0.1219], ["C", 0.5, 0.8333, 0.1219], ["C", 0.5, 0.3333, 0.1219], ["C", 0.6667, 0.6667, 0.1219], ["C", 0.8333, 0.0, 0.1219], ["C", 0.6667, 0.1667, 0.1219], ["C", 0.8333, 0.5, 0.1219], ["C", 0.0, 0.8333, 0.1219], ["C", 0.0, 0.3333, 0.1219], ["Si", 0.1667, 0.6667, 0.1625], ["Si", 0.3333, 0.0, 0.1625], ["Si", 0.1667, 0.1667, 0.1625], ["Si", 0.3333, 0.5, 0.1625], ["Si", 0.5, 0.8333, 0.1625], ["Si", 0.5, 0.3333, 0.1625], ["Si", 0.6667, 0.6667, 0.1625], ["Si", 0.8333, 0.0, 0.1625], ["Si", 0.6667, 0.1667, 0.1625], ["Si", 0.8333, 0.5, 0.1625], ["Si", 0.0, 0.8333, 0.1625], ["Si", 0.0, 0.3333, 0.1625], ["C", 1.0, 0.5, 0.1759], ["C", 0.1667, 0.8333, 0.1759], ["C", 0.0, 0.0, 0.1759], ["C", 0.1667, 0.3333, 0.1759], ["C", 0.3333, 0.6667, 0.1759], ["C", 0.3333, 0.1667, 0.1759], ["C", 0.5, 0.5, 0.1759], ["C", 0.6667, 0.8333, 0.1759], ["C", 0.5, 1.0, 0.1759], ["C", 0.6667, 0.3333, 0.1759], ["C", 0.8333, 0.6667, 0.1759], ["C", 0.8333, 0.1667, 0.1759], ["Si", 1.0, 0.5, 0.2167], ["Si", 0.1667, 0.8333, 0.2167], ["Si", 0.0, 0.0, 0.2167], ["Si", 0.1667, 0.3333, 0.2167], ["Si", 0.3333, 0.6667, 0.2167], ["Si", 0.3333, 0.1667, 0.2167], ["Si", 0.5, 0.5, 0.2167], ["Si", 0.6667, 0.8333, 0.2167], ["Si", 0.5, 1.0, 0.2167], ["Si", 0.6667, 0.3333, 0.2167], ["Si", 0.8333, 0.6667, 0.2167], ["Si", 0.8333, 0.1667, 0.2167], ["C", 0.1667, 0.6667, 0.2302], ["C", 0.3333, 0.0, 0.2302], ["C", 0.1667, 0.1667, 0.2302], ["C", 0.3333, 0.5, 0.2302], ["C", 0.5, 0.8333, 0.2302], ["C", 0.5, 0.3333, 0.2302], ["C", 0.6667, 0.6667, 0.2302], ["C", 0.8333, 0.0, 0.2302], ["C", 0.6667, 0.1667, 0.2302], ["C", 0.8333, 0.5, 0.2302], ["C", 0.0, 0.8333, 0.2302], ["C", 0.0, 0.3333, 0.2302], ["H", 0.1667, 0.6667, 0.2533], ["H", 0.3333, 0.0, 0.2533], ["H", 0.1667, 0.1667, 0.2533], ["H", 0.3333, 0.5, 0.2533], ["H", 0.5, 0.8333, 0.2533], ["H", 0.5, 0.3333, 0.2533], ["H", 0.6667, 0.6667, 0.2533], ["H", 0.8333, 0.0, 0.2533], ["H", 0.6667, 0.1667, 0.2533], ["H", 0.8333, 0.5, 0.2533], ["H", 0.0, 0.8333, 0.2533], ["H", 0.0, 0.3333, 0.2533], ["O", 0.2965, 0.9775, 0.8237], ["O", 0.1538, 0.3361, 0.965], ["O", 0.6631, 0.7382, 0.855], ["O", 0.2343, 0.5462, 0.904], ["O", 0.3337, 0.5138, 0.6733], ["O", 0.0078, 0.3286, 0.6643], ["O", 0.3195, 0.7777, 0.7854], ["Al", 0.0747, 0.406, 0.7702], ["Al", 0.7519, 0.4214, 0.9068], ["O", 0.5625, 0.1787, 0.7216], ["Al", 0.9354, 0.9316, 0.929], ["O", 0.7466, 0.254, 0.9169], ["Al", 0.4461, 0.363, 0.9388], ["O", 0.7062, 0.4973, 0.7226], ["O", 0.4591, 0.565, 0.7277], ["O", 0.8147, 0.162, 0.6249], ["Al", 0.4184, 0.9619, 0.7945], ["O", 0.7011, 0.328, 0.773], ["O", 0.5258, 0.309, 0.8199], ["Zn", 0.2644, 0.3773, 0.8179], ["Al", 0.1112, 0.8329, 0.8347], ["Al", 0.6397, 0.6092, 0.734], ["Al", 0.8326, 0.3194, 0.6468], ["Al", 0.3511, 0.3847, 0.7423], ["O", 0.6699, 0.8602, 0.6257], ["Zn", 0.4654, 0.9901, 0.7052], ["O", 0.031, 0.2975, 0.8736], ["Zn", 0.6732, 0.6533, 0.9405], ["O", 0.9254, 0.1131, 0.8217], ["O", 0.7603, 0.8029, 0.7247], ["O", 0.6612, 0.313, 0.6247], ["O", 0.1458, 0.1218, 0.673], ["O", 0.6011, 0.0357, 0.7951], ["O", 0.1726, 0.8427, 0.6246], ["Al", 0.017, 0.0436, 0.8048], ["Zn", 0.5024, 0.8261, 0.9428], ["Al", 0.6774, 0.8651, 0.8845], ["Zn", 0.3162, 0.8062, 0.6456], ["Al", 0.0317, 0.7312, 0.8932], ["O", 0.769, 0.0479, 0.8743], ["O", 0.2861, 0.3185, 0.9172], ["O", 0.3484, 0.0454, 0.6729], ["Zn", 0.9858, 0.1484, 0.7475], ["O", 0.3978, 0.0989, 0.7758], ["O", 0.2065, 0.1782, 0.8093], ["Al", 0.5018, 0.1694, 0.646], ["Al", 0.6963, 0.84, 0.6922], ["O", 0.7637, 0.8257, 0.9129], ["Al", 0.881, 0.1898, 0.8489], ["O", 0.6481, 0.3135, 0.9663], ["O", 0.499, 0.807, 0.8994], ["O", 0.5049, 0.5064, 0.6247], ["O", 0.3414, 0.4414, 0.8593], ["Al", 0.2144, 0.3844, 0.8876], ["Zn", 0.37, 0.6667, 0.7019], ["Al", 0.9979, 0.1598, 0.677], ["O", 0.9682, 0.9887, 0.7681], ["O", 0.019, 0.0148, 0.9643], ["O", 0.4972, 0.5032, 0.9647], ["O", 0.3373, 0.6747, 0.9644], ["Zn", 0.1688, 0.73, 0.7577], ["O", 0.5292, 0.0124, 0.9625], ["O", 0.2035, 0.7802, 0.8808], ["O", 0.1509, 0.6335, 0.6667], ["Al", 0.8848, 0.8127, 0.754], ["O", 0.9735, 0.8699, 0.8177], ["Al", 0.5261, 0.245, 0.7535], ["O", 0.4992, 0.9952, 0.6266], ["O", 0.859, 0.4606, 0.674], ["O", 0.3147, 0.6482, 0.6243], ["Al", 0.7038, 0.3823, 0.8363], ["O", 0.1757, 0.3529, 0.6244], ["Al", 0.6719, 0.0082, 0.6491], ["O", 0.5502, 0.8765, 0.6838], ["Al", 0.3593, 0.1584, 0.8095], ["Al", 0.4944, 0.511, 0.6613], ["Al", 0.8203, 0.7276, 0.8392], ["O", 0.2975, 0.7945, 0.7187], ["O", 0.0906, 0.6775, 0.8201], ["O", 0.3241, 0.2032, 0.9619], ["O", 0.8274, 0.1713, 0.9654], ["O", 0.6579, 0.8169, 0.9642], ["O", 0.0103, 0.1135, 0.9181], ["Al", 0.1531, 0.1943, 0.9442], ["Al", 0.1505, 0.9796, 0.6483], ["O", 0.3363, 0.1431, 0.6253], ["Zn", 0.8103, 0.8017, 0.6437], ["O", 0.9309, 0.5729, 0.9149], ["O", 0.008, 0.5224, 0.9647], ["O", 0.7927, 0.2777, 0.8284], ["O", 0.6498, 0.677, 0.6734], ["Al", 0.7508, 0.2067, 0.7919], ["O", 0.4757, 0.5475, 0.8097], ["O", 0.7382, 0.4259, 0.871], ["O", 0.6121, 0.4523, 0.9207], ["O", 0.335, 0.2371, 0.7234], ["O", 0.8564, 0.6602, 0.626], ["O", 0.4884, 0.3878, 0.7656], ["O", 0.0232, 0.8345, 0.9218], ["O", 0.0124, 0.7599, 0.7425], ["O", 0.8377, 0.6701, 0.9654], ["Al", 0.6835, 0.1846, 0.9511], ["O", 0.0314, 0.807, 0.6703], ["O", 0.8236, 0.9941, 0.6711], ["O", 0.0356, 0.5106, 0.7441], ["O", 0.663, 0.1681, 0.6655], ["O", 0.1842, 0.3471, 0.7546], ["O", 0.9695, 0.2087, 0.7113], ["O", 0.7454, 0.5596, 0.8211], ["Al", 0.3246, 0.1926, 0.688], ["Zn", 0.1156, 0.7779, 0.7039], ["Al", 0.3201, 0.7126, 0.8835], ["Al", 0.9818, 0.6296, 0.6519], ["Al", 0.2369, 0.6549, 0.8155], ["Zn", 0.8416, 0.4958, 0.7503], ["O", 0.152, 0.8111, 0.9655], ["Al", 0.4759, 0.6095, 0.8441], ["Zn", 0.9836, 0.3984, 0.7037], ["O", 0.1676, 0.4784, 0.8028], ["Zn", 0.6626, 0.3484, 0.6946], ["Zn", 0.1729, 0.5172, 0.9443], ["O", 0.0055, 0.9775, 0.6256], ["O", 0.4875, 0.3346, 0.6708], ["O", 0.9762, 0.4864, 0.6246], ["O", 0.728, 0.6525, 0.7691], ["Al", 0.187, 0.4879, 0.6489], ["Al", 0.5986, 0.4981, 0.7954], ["O", 0.908, 0.2475, 0.7725], ["Al", 0.9936, 0.6806, 0.948], ["O", 0.9634, 0.7639, 0.8626], ["O", 0.3618, 0.6923, 0.8456], ["Zn", 0.8856, 0.1904, 0.906]]}, "definitions": "The barrier for holes is the channel's valence edge less the insulator's, and that for electrons is the insulator's conduction edge less the channel's. By our own rule, the glass's valence edge passes over one filled level for every 20 anions, which in oxides usually puts it 0.2 to 0.7 eV under the highest, and with nitrogen can put it further. Its conduction edge passes over up to as many empty levels that are spread over fewer than ten atoms.", "run_times": ["r²SCAN and HSE06 on the channel's crystal (8 atoms): 8 s on 16 vCPUs (Intel Xeon).", "melt, quench and vibrations of the glass with PET-MAD, 6 runs (127 atoms): 2,725 to 2,866 s each on 4 vCPUs (AMD EPYC).", "r²SCAN relaxation of the glass in the DFT code, 6 runs (127 atoms): 168 to 658 s each on 16 vCPUs (AMD EPYC, Intel Xeon).", "levels of the glass in the DFT code, once with HSE06 and twice with dielectric-dependent PBE0, 6 runs (127 atoms): 252 to 1,050 s each on 16 vCPUs (AMD EPYC, Intel Xeon).", "melt and quench of the insulator on the channel with PET-MAD, 10 runs (300 atoms): 1,037 to 1,788 s each on 16 vCPUs (AMD EPYC, Intel Xeon).", "r²SCAN relaxation of the stack in the DFT code, 10 runs (396 atoms): 313 to 825 s each on 16 vCPUs (Intel Xeon)."]}